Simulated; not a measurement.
{"formula": "Cs2TeI6", "space_group": "Fm-3m", "property": "point defect", "of": {"defect": "interstitial I"}, "method": {"name": "HSE06 supercell at one k-point, with the atoms held where r²SCAN+rVV10 left them after a search in PBEsol, and corrected for its size", "program": "VASP 6.6.1, with our DFT code for the band gap and the permittivities, and pydefect 0.10.1 for the correction"}, "notes": ["Charges from +1 to −1 were calculated, in a supercell of 54 atoms whose images lie 14.3 Å apart. There, at one mean-value k-point, away from Γ, VASP relaxed ten defect structures with PBEsol, and then, with r²SCAN+rVV10, the best at each charge that the defect held. A relaxation stops, often at its first step in the second functional, once it is predicted to gain under 4 meV more in the first or 8 meV in the second, and that gain is counted. One that runs out of steps may have up to 50 meV left. The size correction (after Kumagai and Oba) uses a static permittivity of 9.0.", "Only its likeliest places were calculated, so a lower one may have been missed. Only the nearest neighbours are listed, so longer bonds may be left out.", "The remaining notes are on the crystal's structure and ground state.", "The gap of a halide in r²SCAN+rVV10 is typically 25 to 35% too narrow, by our tests.", "With spin–orbit coupling a gap in r²SCAN+rVV10 is usually too narrow, so it needn't be nearer the real one than the gap without."], "caution": "Some of these results are doubtful; see the notes after them.", "values": {"host_band_gap_eV": 1.77, "stable_charges": null, "transition_levels": [{"charges": "+1/0", "above_valence_band_eV": null, "below_conduction_band_eV": null}, {"charges": "0/-1", "above_valence_band_eV": null, "below_conduction_band_eV": null}]}, "structure": {"cell": {"a": 11.683}, "sites": [["Cs", "8c", 0.25, 0.25, 0.25], ["Te", "4a", 0, 0, 0], ["I", "24e", 0.252, 0, 0]], "relaxed_in": "r²SCAN+rVV10", "starting_structure": "a calculated one from the Materials Project"}, "ground_state": {"method": "r²SCAN+rVV10", "program": "our DFT code", "energy_above_hull_meV_per_atom": 0, "magnetic_order": "none"}, "notes_on_the_results": {"notes": ["VASP then ran HSE06 on four of the defect's structures and on the perfect cell, with the atoms held. Those are the states that were stable in r²SCAN or might become so, and the hybrid hasn't tested any other charge. The valence-band top is the perfect cell's highest level, moved by r²SCAN's step from its k-point to the true top, and the gap of 1.8 eV is HSE06's by our DFT code. These values leave out spin–orbit coupling, which narrows the ground state's gap by 0.23 eV.", "As the Fermi level rises through the gap, the defect's charge seems to go from +1 to 0, then −1. (+1/0) isn't settled: at a charge of 0, the study in r²SCAN, with self-interaction taken out, traps its electron, and the hybrid binds it less than that study does, and by under 0.6 eV if at all, on a structure from that study. Whatever that state's energy, the charges +1 and −1 cross 1.55 eV above the valence-band top and 0.23 eV below the conduction-band bottom, so the donor level is at least that deep. (0/−1) isn't settled: at a charge of 0, the study in r²SCAN, with self-interaction taken out, traps its electron, and the hybrid binds it less than that study does, and by under 0.6 eV if at all, on a structure from that study. The charge of −1 may not be stable at all, since the state at a charge of 0 may lie lower.", "Counting from the valence-band top, the study from r²SCAN+rVV10's energies, in the same gap, has (+1/0) at 1.18 eV; (0/−1) unsettled at 1.68 eV. That study's energy at a charge of 0 isn't plain r²SCAN's, whose self-interaction tends to spread a carrier. The trapped electron's energy is taken from its orbital, as calculated in the same structure without that carrier.", "At a charge of −1, it has 1 Te at 2.98 Å, 3 I at 3.48 to 3.60 Å and 2 Cs at 3.59 Å, and one I atom has moved 1.5 Å away from it. At a charge of +1, it has 2 I at 2.85 to 2.91 Å, and one I atom has moved 1.1 Å away from it.", "With self-interaction taken out, the study in r²SCAN traps an electron 0.60 eV from the conduction-band bottom, at a charge of 0. Methods can differ by half an eV or more on such a carrier, even on one structure.", "These further numbers aren't settled. A state at a charge of 0 isn't counted, since a carrier is bound less than in r²SCAN with its self-interaction taken out. If it is counted, then by HSE06's own states, at +1, 0 and −1, (+1/0) lies 0.23 eV below the conduction-band bottom, and (0/−1) lies 0.22 eV below the conduction-band bottom."], "on_the_method": {"known_error": "This sort of defect wasn't checked systematically, but donors' levels deeper than 0.1 eV were 0.3 eV from measured ones on average, and anion vacancies' 0.5 eV."}}, "run_times": {"this_property": ["Our DFT code, r²SCAN single point, 2 runs (9 atoms): 7 s (3×3×3 k-mesh) and 9 s (5×5×5 k-mesh) on 4 vCPUs (Intel Xeon).", "Our DFT code, r²SCAN single point with band energies, 3 runs (9 atoms, 3×3×3 k-mesh): from 9 s (bands at 15 k-points) to 11 s (bands at 22 k-points) on 4 vCPUs (Intel Xeon), summing to 30 s.", "Our DFT code, HSE06 single point (9 atoms, 4×4×4 k-mesh): 51 s on 16 vCPUs (Intel Xeon).", "Our DFT code, r²SCAN single point with band energies (9 atoms, 4×4×4 k-mesh, bands at 4 k-points): 11 s on 4 vCPUs (Intel Xeon).", "Our DFT code, r²SCAN DFPT Γ-point phonons, permittivity and Born charges with their ground state (9 atoms, 4×4×4 k-mesh, further k-points of its own for the field's response): 54 s on 16 vCPUs (Intel Xeon).", "pydefect, finite-size charge corrections, 20 runs: 2 to 3 s each on 4 vCPUs (AMD EPYC), summing to 45 s.", "Its runs, timed or not, include those on the perfect crystal, and the semilocal search for the defect's structures."]}}